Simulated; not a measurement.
{"formula": "Fr2TlZrOF5", "space_group": "I4mm", "property": "effective masses", "method": {"name": "r²SCAN without spin–orbit coupling or phonons, as the bare bands' conductivity masses, averaged over each edge's carriers at 300 K", "program": "The DFT code and BoltzTraP2 26.3.1", "known_error": "Without spin–orbit coupling, masses in compounds of Tl, Pb, Bi, Po or At can be far off, and in our tests on two lead chalcogenides were about four times the measured ones or more."}, "notes": ["A carrier's mass is the harmonic mean over directions.", "The distance to the next band is the least at one k-point, among the states within 0.1 eV of the edge.", "Spin–orbit coupling on its heavy atoms can change the masses markedly.", "Coordinates of k are in the reciprocal axes of the conventional cell.", "The remaining notes are on the crystal's structure and ground state.", "Nearly all the compounds of Fr from which the hull is built are copies of like elements' compounds, so a missing competing phase is likelier than usual.", "The gap of a halide in r²SCAN is typically 25 to 35% too narrow, by our tests.", "With spin–orbit coupling a gap in r²SCAN is usually too narrow, so it needn't be nearer the real one than the gap without."], "structure": {"cell": {"a": 6.786, "c": 9.494}, "sites": [["Fr", "4b", 0, 0.5, 0], ["Tl", "2a", 0, 0, 0.23], ["Zr", "2a", 0, 0, 0.7671], ["O", "2a", 0, 0, 0.9666], ["F", "2a", 0, 0, 0.5411], ["F", "8c", 0.2141, 0.2141, 0.7444]], "relaxed_in": "r²SCAN", "starting_structure": "a guess, made by putting other elements into another crystal's structure, with its cell estimated from like compounds, by learned potentials and a fit to DFT's volumes"}, "values": {"electron_mass_mₑ": 0.83, "electron_masses_by_direction_mₑ": {"in the ab plane": 0.83, "along c": 0.84}, "electron_density_of_states_mass_mₑ": 2.0, "effective_density_of_conduction_states_at_300_K_per_cm3": 7.1e+19, "conduction_bottom_at": "near k = (0.25, 0.25, 0)", "distance_to_the_next_conduction_band_eV": 0.31, "hole_mass_mₑ": 1.1, "hole_masses_by_direction_mₑ": {"in the ab plane": 11, "along c": 0.4}, "hole_density_of_states_mass_mₑ": 5.8, "effective_density_of_valence_states_at_300_K_per_cm3": 3.5e+20, "valence_top_at": "zone-boundary point k = (0.5, 0, 0.5)", "distance_to_the_next_valence_band_eV": 0.66}, "ground_state": {"method": "r²SCAN", "program": "dft", "energy_above_hull_meV_per_atom": 16, "magnetic_order": "none"}, "run_times": {"this_property": ["r²SCAN single point with band energies, 2 runs (10 atoms, 75 k-points): 11 s (bands at 1 k-point) and 29 s (bands at 30 k-points) on 4 vCPUs (Intel Xeon).", "r²SCAN single point with band energies, 5 runs (10 atoms, 75 k-points): from 8 s (bands at 173 k-points) to 26 s (bands at 320 k-points) on 16 vCPUs, summing to 77 s.", "BoltzTraP2, band interpolation and Boltzmann transport (10 atoms, 3 bands, 685 irreducible k-points): 14 s on 4 vCPUs (AMD EPYC).", "Together these used 24 vCPU-minutes."]}}